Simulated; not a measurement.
{"formula": "Tl3PO3S", "space_group": "P6_3", "property": "band gap", "method": {"name": "HSE06, without phonons or spin–orbit coupling, but for the values that name the coupling", "program": "dft", "known_error": "In our tests on 56 compounds of Tl, Pb or Bi, HSE06 without spin–orbit coupling missed the measured gap by 0.5 eV on average, and was usually too wide."}, "notes": ["HSE06's band edges were sought on its k-mesh, at points where the ground state's bands lie at or near their edges, and where its own levels pointed to a narrower gap. So a place that symmetry doesn't fix is usually taken from those bands, and is only rough.", "The change that spin–orbit coupling makes to the gap is from HSE06 made self-consistent with it.", "In our tests on 16 gaps under 4 eV, HSE06 with the coupling was 0.2 eV narrower than measured on average, and it can be 1 eV narrower in an ionic crystal.", "Coordinates of k are in the reciprocal axes of the conventional cell."], "structure": {"cell": {"a": 8.413, "c": 5.664}, "sites": [["Tl", "6c", 0.07, 0.3277, 0], ["P", "2b", "1/3", "2/3", 0.6035], ["O", "6c", 0.1328, 0.5657, 0.6867], ["S", "2b", "1/3", "2/3", 0.2359]], "relaxed_in": "r²SCAN+rVV10", "starting_structure": "a calculated one, made by putting other elements into a structure from the Materials Project or the Crystallography Open Database and relaxing it with the learned potential PET-OMat"}, "values": {"band_gap_eV": 3.1, "gap_type": "indirect", "valence_top_at": "near k = (0, 0, 0.25)", "conduction_bottom_at": "Γ", "least_direct_gap_eV": 3.26, "least_direct_gap_at": "near k = (0, 0, 0.07)", "band_gap_with_spin_orbit_eV": 2.92, "least_direct_gap_with_spin_orbit_eV": 3.08}, "ground_state": {"method": "r²SCAN+rVV10", "program": "dft", "energy_above_hull_meV_per_atom": 44, "band_gap_eV": 2.68, "band_gap_with_spin_orbit_eV": 2.49, "magnetic_order": "none"}, "notes_on_the_results": {"notes": ["At their nearest, the two edges' k-points lie 0.28 Å⁻¹ apart."]}, "run_times": {"this_property": ["HSE06 single point with band energies, 2 runs (16 atoms): 25 s (12 k-points, bands at 4 k-points) and 60 s (36 k-points, bands at 6 k-points) on 16 vCPUs (Intel Xeon).", "HSE06+SOC single point with band energies (16 atoms, 12 k-points, bands at 4 k-points): 3.5 min on 16 vCPUs (Intel Xeon).", "Together these used 78 vCPU-minutes."]}}